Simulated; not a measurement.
{"formula": "Nb2VMn5B2", "space_group": "P4/mbm", "property": "orbital make-up of the electronic states", "method": {"name": "r²SCAN, with Löwdin's projections of the states", "program": "our DFT code", "known_error": "In our tests on 61 crystals, our DFT code and VASP agreed within 0.05 eV on a centre and 1 point on a share nine times in ten, but another choice of orbitals often changes a share by 10 to 60% of itself, and typically moves a centre by 0.1 eV, or by 0.3 for an early metal's d and 0.7 for a metal's p."}, "notes": ["Our DFT code projects the states on free atoms' orbitals, made orthogonal by Löwdin's method, and our own script averages over energy, so counts and shares are approximate.", "A shell's centre is the mean energy of the middle 80% of its filled states, over all its element's atoms, and its marks are the means around their 10% and 90% points. Its count includes its share of the bonds, so a formally empty shell has one too.", "Energies are from the Fermi level, and states are counted down to −12 eV, or −17 for Nb 4d, V 3d and B 2p. A shell may have gaps between its marks, so its centre is a mean and needn't be a level. Weight in a distant band can pull a mark far out, and the centre too.", "Densities of states are of both spins, and are converged to about 5%, except beside narrow peaks and in dips. Those at the Fermi level are averaged over about 0.1 eV, so beside a steep edge they take in its tail.", "The rest of the states lies in shells that aren't named, such as most elements' outer s, or in no orbital, as between the atoms. Most metals' empty p shells aren't projected on, so their neighbours' counts and shares take in part of that weight.", "The remaining notes are on the crystal's structure and ground state.", "r²SCAN can give a metal moments that are too large, or that the real one lacks, and can choose the wrong order."], "values": {"filled_shells": {"Nb 4d": {"electrons_per_atom": 4.2, "centre_eV": -2.77, "lower_mark_eV": -5.6, "upper_mark_eV": -0.8}, "V 3d": {"electrons_per_atom": 3.9, "centre_eV": -2.1, "lower_mark_eV": -3.7, "upper_mark_eV": -0.8}, "Mn 3d": {"electrons_per_atom": 5.8, "centre_eV": -2.44, "lower_mark_eV": -4.4, "upper_mark_eV": -0.8}, "B 2p": {"electrons_per_atom": 2.8, "centre_eV": -3.88, "lower_mark_eV": -5.9, "upper_mark_eV": -1.4}}, "states_at_the_fermi_level_per_eV_per_atom": 0.52, "mean_states_per_eV_per_atom_in_ranges_from_the_fermi_level": {"−1.5 to 0 eV": 0.78, "−0.3 to 0 eV": 0.53, "0 to 0.3 eV": 0.55, "0 to 1.5 eV": 0.77}, "shares_at_the_fermi_level_percent": {"Mn 3d": 56, "Nb 4d": 20, "V 3d": 9, "B 2p": 5, "the rest": 11}, "states_at_the_fermi_level_per_eV_per_atom_of_its_element": {"Nb 4d": 0.52, "V 3d": 0.45, "Mn 3d": 0.58, "B 2p": 0.12}}, "structure": {"cell": {"a": 8.664, "c": 3.138}, "sites": [["Nb", "4g", 0.1709, 0.6709, 0], ["V", "2a", 0, 0, 0], ["Mn", "2c", 0, 0.5, 0.5], ["Mn", "8j", 0.0677, 0.215, 0.5], ["B", "4g", 0.3773, 0.8773, 0]], "relaxed_in": "r²SCAN", "starting_structure": "a calculated one from the Alexandria database"}, "ground_state": {"method": "r²SCAN", "program": "our DFT code", "energy_above_hull_meV_per_atom": 109, "magnetic_order": "ferrimagnetic"}, "notes_on_the_results": {"notes": ["Within 1.5 eV of the Fermi level the density of states, per eV and atom and averaged over about 0.1 eV, is highest (1.33) at the lower end of that range. Within 1.5 eV of the Fermi level it is lowest (0.49) at −0.10 eV."]}, "run_times": {"this_property": ["Our DFT code, r²SCAN single point with density of states (20 atoms, 176 k-points, 1,344-point k-mesh for the density of states, spin-polarised): 1.9 min on 16 vCPUs (Intel Xeon)."]}}